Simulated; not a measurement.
{"formula": "Sc2InSn3", "space_group": "I4_1/amd", "property": "Mössbauer parameters", "of": {"nucleus": "119Sn"}, "method": {"name": "r²SCAN", "program": "dft", "known_error": "In our tests its isomer shifts missed 27 measured ones by 0.12 mm/s on average, and its splittings were typically a quarter off, and too large for tin(II)."}, "notes": ["The parameters are for atoms at rest. Velocities are for the γ ray of 23.87 keV. The splitting has the sign of eQVzz, for the excited level's tabulated quadrupole moment Q of −132 mb (Stone, IAEA, INDC(NDS)-0833, 2021). A site's number counts its element's sites in the structure's order.", "The isomer shift is against CaSnO₃ or SnO₂, from the density at the nucleus by a straight line that is fitted to the measured shifts of 27 sites. How well it ranks similar crystals hasn't been tested.", "Spin–orbit coupling is left out, which can move the gradients at and beside In and Sn. In our tests it moved some heavy elements' by next to nothing, and Bi's in Bi₂Se₃ by over half."], "structure": {"origin_choice": 2, "cell": {"a": 4.231, "c": 31.146}, "sites": [["Sc", "8e", 0, 0.25, 0.2036], ["In", "4a", 0, 0.75, 0.125], ["Sn", "4b", 0, 0.25, 0.375], ["Sn", "8e", 0, 0.25, 0.0343]], "relaxed_in": "r²SCAN", "starting_structure": "a calculated one, made by putting other elements into a structure from the Materials Project or the Crystallography Open Database and relaxing it with the learned potential PET-OMat"}, "values": {"sites": {"Sn1": {"isomer_shift_mm_per_s": 2.15, "quadrupole_splitting_mm_per_s": 0.43, "Vzz_1e21_V_per_m2": -5.19, "asymmetry": 0, "Vzz_axis": "along c"}, "Sn2": {"isomer_shift_mm_per_s": 2.1, "quadrupole_splitting_mm_per_s": -1.71, "Vzz_1e21_V_per_m2": 19.6, "asymmetry": 0.57, "Vzz_axis": "along c"}}, "mean_isomer_shift_mm_per_s": 2.12}, "ground_state": {"method": "r²SCAN", "program": "dft", "energy_above_hull_meV_per_atom": 0, "magnetic_order": "none"}, "notes_on_the_results": {"notes": ["By Löwdin's projections, Sn1's valence shell holds 1.39 s and 2.74 p electrons, of which the p orbital along the axis of Vzz holds 1.00 electrons, and the two across it 0.87 each on average; Sn2's valence shell holds 1.46 s and 2.90 p electrons, of which the p orbital along the axis of Vzz holds 0.79 electrons, and the two across it 1.05 each on average. These counts move charge from anions to cations, so they compare only between sites with like neighbours, and to about 0.03 electron. In our tests such counts followed large changes of a gradient, but not always those of about 10%. In a few test crystals an s electron was worth about +3.6 mm/s of shift, and a p electron −0.4."]}, "run_times": {"this_property": ["r²SCAN single point with electric field gradients (12 atoms, 675 k-points): 12 s on 16 vCPUs (AMD EPYC).", "r²SCAN single point with electric field gradients (12 atoms, 324 k-points): 23 s on 4 vCPUs (AMD EPYC).", "r²SCAN single point (12 atoms, 324 k-points): 32 s on 4 vCPUs (AMD EPYC).", "Together these used 6.9 vCPU-minutes."]}}